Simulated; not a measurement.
{"series": "HF splitting across Si–O in amorphous films", "what_changes": "the film", "about": "These values are gathered from the members' own records, and the series may have further members that aren't given here. A pair of members is compared in the methods that have both. The methods disagree on it if two put it in opposite orders, each by more than any stated margin, and it's otherwise too close to tell if one is within that margin. Signs are counted likewise. A percentage is null where the mean size is within the margin. Agreement between methods doesn't show that they're right.", "quantities": [{"quantity": "the lowest top over the free gas, in eV", "methods_and_checks": ["Plane-wave PAW DFT in VASP 6.6.1, at Γ, in periodic amorphous cells with no surface, which a learned potential quenched or annealed and DFT relaxed. The learned potential PET-MAD searched the bonds, and r²SCAN+rVV10 repeated a few. The other methods are single points at its structures. A molecule H–Y splits across a bond M–X, to give M–Y and X–H. It reacts, with no second one to help it, and energies have no zero-point term. A top is a path's highest saddle, and its barrier counts from the lowest minimum found before it, inside the film. A lowest value is among the few bonds that DFT repeated, and a typical one is a mean over about three near the potential's median. Energies over the free gas include the strain of making room in a cell of fixed volume, which a surface would spare, and which can outweigh the bonds' own energies in a dense film or for a large molecule. At a metal, Y usually ends among several cations, of which M is only one and needn't be the nearest, so a film's different bonds can give much the same products. In a silicate X may have no second Si, so that the reaction there cuts no bridge between two Si. These reactions missed our thin check against measurements: the lowest energies of reaction were about 1.1 eV (530%) too low, the measured ones lay between our lowest and typical ones, and one of three orders was wrong. In small molecules all four functionals put such tops about 0.2 eV (15%) under CCSD(T)'s, so their agreement doesn't bound the error. A typical value is also unsure by about 0.2 eV (11 to 27%), from the choice of bonds. In films with a metal, a harder search moved values by up to 0.4 eV (about half their size), and a large molecule's typical ones by far more."], "members": [{"member": "amorphous Al₂SiO₅", "note": "Of the 7 bonds studied, the molecule splits at another bond first at 3. By the potential, the molecule splits at another bond first at 5 of 24 random bonds, so it may have easier ways to react. M and X stay bonded.", "r²SCAN+rVV10": -0.28, "r²SCAN": -0.09, "rev-vdW-DF2": -0.09, "PBE0-D3(BJ)": -0.08}, {"member": "amorphous CaMgSi₂O₆", "note": "Of the 6 bonds studied, the molecule splits at another bond first at 2. By the potential, the molecule splits at another bond first at 4 of 24 random bonds, so it may have easier ways to react. M and X stay bonded.", "r²SCAN+rVV10": -0.49, "r²SCAN": -0.29, "rev-vdW-DF2": -0.32, "PBE0-D3(BJ)": -0.33}, {"member": "amorphous Hf₂Si₂O₅N₂", "note": "Of the 6 bonds studied, the molecule splits at another bond first at 2. By the potential, the molecule splits at another bond first at 4 of 24 random bonds, so it may have easier ways to react. M and X stay bonded.", "r²SCAN+rVV10": -0.52, "r²SCAN": -0.33, "rev-vdW-DF2": -0.3, "PBE0-D3(BJ)": -0.34}, {"member": "amorphous La₂Si₂O₇", "note": "Of the 6 bonds studied, the molecule splits at another bond first at 2. By the potential, the molecule splits at another bond first at 4 of 24 random bonds, so it may have easier ways to react. M and X stay bonded.", "r²SCAN+rVV10": -0.63, "r²SCAN": -0.43, "rev-vdW-DF2": -0.46, "PBE0-D3(BJ)": -0.45}, {"member": "amorphous MgSiO₃", "note": "Of the 7 bonds studied, the molecule splits at another bond first at 3. By the potential, the molecule splits at another bond first at 4 of 24 random bonds, so it may have easier ways to react. M and X stay bonded.", "r²SCAN+rVV10": -0.32, "r²SCAN": -0.15, "rev-vdW-DF2": -0.17, "PBE0-D3(BJ)": -0.18}, {"member": "amorphous Na₂Si₂O₅", "note": "Of the 6 bonds studied, the molecule splits at another bond first at 1 and falls apart with no barrier once it's put there at 1. The lowest start with no barrier lies about 0.8 eV under the free gas, in r²SCAN+rVV10."}, {"member": "amorphous SiOCN with 11% H", "r²SCAN+rVV10": 0.09, "r²SCAN": 0.25, "rev-vdW-DF2": 0.13, "PBE0-D3(BJ)": 0.25}, {"member": "amorphous SiO₂", "r²SCAN+rVV10": 0.44, "r²SCAN": 0.57, "rev-vdW-DF2": 0.49, "PBE0-D3(BJ)": 0.57}, {"member": "amorphous SiO₂ of low density", "note": "M and X stay bonded.", "r²SCAN+rVV10": 0.35, "r²SCAN": 0.46, "rev-vdW-DF2": 0.35, "PBE0-D3(BJ)": 0.49}, {"member": "amorphous SiO₂ of ordinary density, built by bond switching", "note": "M and X stay bonded.", "r²SCAN+rVV10": 0.11, "r²SCAN": 0.26, "rev-vdW-DF2": 0.19, "PBE0-D3(BJ)": 0.27}, {"member": "amorphous SiO₂ with one OH group to six Si", "note": "M and X stay bonded.", "r²SCAN+rVV10": 0.44, "r²SCAN": 0.58, "rev-vdW-DF2": 0.46, "PBE0-D3(BJ)": 0.6}, {"member": "amorphous SiOₓ with x = 1.5", "r²SCAN+rVV10": 0.2, "r²SCAN": 0.35, "rev-vdW-DF2": 0.27, "PBE0-D3(BJ)": 0.36}, {"member": "amorphous SiOₓ with x = 1.75", "r²SCAN+rVV10": 0.16, "r²SCAN": 0.3, "rev-vdW-DF2": 0.21, "PBE0-D3(BJ)": 0.31}, {"member": "amorphous Si₂N₂O", "note": "Of the 7 bonds studied, the molecule splits at another bond first at 2. M and X stay bonded.", "r²SCAN+rVV10": 0.01, "r²SCAN": 0.21, "rev-vdW-DF2": 0.09, "PBE0-D3(BJ)": 0.17}, {"member": "amorphous Si₄O₅N₂", "r²SCAN+rVV10": 0.1, "r²SCAN": 0.25, "rev-vdW-DF2": 0.13, "PBE0-D3(BJ)": 0.25}, {"member": "amorphous Y₂Si₂O₇", "note": "Of the 7 bonds studied, the molecule splits at another bond first at 3 and falls apart with no barrier once it's put there at 1. The lowest start with no barrier lies about 0.9 eV over the free gas, in r²SCAN+rVV10. By the potential, the molecule splits at another bond first at 6 of 24 random bonds, so it may have easier ways to react. M and X stay bonded.", "r²SCAN+rVV10": -0.04, "r²SCAN": 0.15, "rev-vdW-DF2": 0.17, "PBE0-D3(BJ)": 0.1}, {"member": "amorphous Zn₂SiO₄", "note": "Of the 6 bonds studied, the molecule splits at another bond first at 3. By the potential, the molecule splits at another bond first at 4 of 24 random bonds, so it may have easier ways to react. The path's stretches weren't all joined by saddles' own descents, so it may have a further hump.", "r²SCAN+rVV10": -0.63, "r²SCAN": -0.42, "rev-vdW-DF2": -0.45, "PBE0-D3(BJ)": -0.45}, {"member": "amorphous silicon oxycarbide with 9% C and no H", "r²SCAN+rVV10": -0.04, "r²SCAN": 0.1, "rev-vdW-DF2": 0.07, "PBE0-D3(BJ)": 0.09}, {"member": "borophosphosilicate glass with three B and two P to 14 Si", "r²SCAN+rVV10": 0.47, "r²SCAN": 0.63, "rev-vdW-DF2": 0.62, "PBE0-D3(BJ)": 0.65}, {"member": "borosilicate glass with four B to 15 Si", "r²SCAN+rVV10": 0.54, "r²SCAN": 0.69, "rev-vdW-DF2": 0.6, "PBE0-D3(BJ)": 0.7}, {"member": "densified amorphous SiO₂", "r²SCAN+rVV10": 0.24, "r²SCAN": 0.4, "rev-vdW-DF2": 0.41, "PBE0-D3(BJ)": 0.37}, {"member": "fluorosilicate glass (SiOF) with 7% F", "note": "M and X stay bonded.", "r²SCAN+rVV10": 0.57, "r²SCAN": 0.71, "rev-vdW-DF2": 0.64, "PBE0-D3(BJ)": 0.73}, {"member": "organosilicate glass (SiCOH) with CH₂ as a quarter of its bridges", "r²SCAN+rVV10": 0.38, "r²SCAN": 0.52, "rev-vdW-DF2": 0.41, "PBE0-D3(BJ)": 0.53}, {"member": "organosilicate glass (SiCOH) with one methyl group to each Si", "note": "The path's stretches weren't all joined by saddles' own descents, so it may have a further hump.", "r²SCAN+rVV10": 0.56, "r²SCAN": 0.68, "rev-vdW-DF2": 0.55, "PBE0-D3(BJ)": 0.7}, {"member": "organosilicate glass (SiCOH) with one methyl group to three Si", "r²SCAN+rVV10": 0.51, "r²SCAN": 0.64, "rev-vdW-DF2": 0.57, "PBE0-D3(BJ)": 0.65}, {"member": "organosilicate glass (SiCOH) with two methyl groups to three Si", "r²SCAN+rVV10": 0.56, "r²SCAN": 0.69, "rev-vdW-DF2": 0.57, "PBE0-D3(BJ)": 0.69}, {"member": "phosphosilicate glass with one P to eight Si", "note": "Of the 7 bonds studied, the molecule splits at another bond first at 1.", "r²SCAN+rVV10": 0.42, "r²SCAN": 0.55, "rev-vdW-DF2": 0.46, "PBE0-D3(BJ)": 0.56}, {"member": "porous organosilicate glass (SiCOH) with two methyl groups to three Si", "r²SCAN+rVV10": 0.61, "r²SCAN": 0.74, "rev-vdW-DF2": 0.63, "PBE0-D3(BJ)": 0.8}], "agreement": {"margin": 0.1, "all methods": {"on_each_member's_sign": {"agree": 21, "disagree": 0, "too_close_to_tell": 6}, "on_each_pair's_order": {"agree": 268, "disagree": 0, "too_close_to_tell": 83}}, "r²SCAN against r²SCAN+rVV10": {"on_each_member's_sign": {"agree": 21, "disagree": 0, "too_close_to_tell": 6}, "on_each_pair's_order": {"agree": 284, "disagree": 0, "too_close_to_tell": 67}, "mean_difference": 0.156, "mean_absolute_difference_as_percent_of_the_mean_size": 43.4, "mean_absolute_difference_in_changes_between_members_as_percent_of_their_mean_size": 7.2}, "rev-vdW-DF2 against r²SCAN+rVV10": {"on_each_member's_sign": {"agree": 21, "disagree": 0, "too_close_to_tell": 6}, "on_each_pair's_order": {"agree": 274, "disagree": 0, "too_close_to_tell": 77}, "mean_difference": 0.0896, "mean_absolute_difference_as_percent_of_the_mean_size": 25.1, "mean_absolute_difference_in_changes_between_members_as_percent_of_their_mean_size": 18.1}, "PBE0-D3(BJ) against r²SCAN+rVV10": {"on_each_member's_sign": {"agree": 21, "disagree": 0, "too_close_to_tell": 6}, "on_each_pair's_order": {"agree": 289, "disagree": 0, "too_close_to_tell": 62}, "mean_difference": 0.156, "mean_absolute_difference_as_percent_of_the_mean_size": 43.3, "mean_absolute_difference_in_changes_between_members_as_percent_of_their_mean_size": 4.9}}}, {"quantity": "the barrier at the bond with the lowest top, in eV", "methods_and_checks": ["Plane-wave PAW DFT in VASP 6.6.1, at Γ, in periodic amorphous cells with no surface, which a learned potential quenched or annealed and DFT relaxed. The learned potential PET-MAD searched the bonds, and r²SCAN+rVV10 repeated a few. The other methods are single points at its structures. A molecule H–Y splits across a bond M–X, to give M–Y and X–H. It reacts, with no second one to help it, and energies have no zero-point term. A top is a path's highest saddle, and its barrier counts from the lowest minimum found before it, inside the film. A lowest value is among the few bonds that DFT repeated, and a typical one is a mean over about three near the potential's median. Energies over the free gas include the strain of making room in a cell of fixed volume, which a surface would spare, and which can outweigh the bonds' own energies in a dense film or for a large molecule. At a metal, Y usually ends among several cations, of which M is only one and needn't be the nearest, so a film's different bonds can give much the same products. In a silicate X may have no second Si, so that the reaction there cuts no bridge between two Si. These reactions missed our thin check against measurements: the lowest energies of reaction were about 1.1 eV (530%) too low, the measured ones lay between our lowest and typical ones, and one of three orders was wrong. In small molecules all four functionals put such tops about 0.2 eV (15%) under CCSD(T)'s, so their agreement doesn't bound the error. A typical value is also unsure by about 0.2 eV (11 to 27%), from the choice of bonds. In films with a metal, a harder search moved values by up to 0.4 eV (about half their size), and a large molecule's typical ones by far more."], "members": [{"member": "amorphous Al₂SiO₅", "note": "Of the 7 bonds studied, the molecule splits at another bond first at 3. By the potential, the molecule splits at another bond first at 5 of 24 random bonds, so it may have easier ways to react. M and X stay bonded.", "r²SCAN+rVV10": 0.1, "r²SCAN": 0.1, "rev-vdW-DF2": 0.08, "PBE0-D3(BJ)": 0.12}, {"member": "amorphous CaMgSi₂O₆", "note": "Of the 6 bonds studied, the molecule splits at another bond first at 2. By the potential, the molecule splits at another bond first at 4 of 24 random bonds, so it may have easier ways to react. M and X stay bonded.", "r²SCAN+rVV10": 0.1, "r²SCAN": 0.1, "rev-vdW-DF2": 0.1, "PBE0-D3(BJ)": 0.09}, {"member": "amorphous Hf₂Si₂O₅N₂", "note": "Of the 6 bonds studied, the molecule splits at another bond first at 2. By the potential, the molecule splits at another bond first at 4 of 24 random bonds, so it may have easier ways to react. M and X stay bonded.", "r²SCAN+rVV10": 0.06, "r²SCAN": 0.06, "rev-vdW-DF2": 0.08, "PBE0-D3(BJ)": 0.07}, {"member": "amorphous La₂Si₂O₇", "note": "Of the 6 bonds studied, the molecule splits at another bond first at 2. By the potential, the molecule splits at another bond first at 4 of 24 random bonds, so it may have easier ways to react. M and X stay bonded.", "r²SCAN+rVV10": 0.02, "r²SCAN": 0.02, "rev-vdW-DF2": 0.01, "PBE0-D3(BJ)": 0.04}, {"member": "amorphous MgSiO₃", "note": "Of the 7 bonds studied, the molecule splits at another bond first at 3. By the potential, the molecule splits at another bond first at 4 of 24 random bonds, so it may have easier ways to react. A rearrangement of the film's own is taken out of it. M and X stay bonded. ", "r²SCAN+rVV10": 0.58, "r²SCAN": 0.57, "rev-vdW-DF2": 0.58, "PBE0-D3(BJ)": 0.54}, {"member": "amorphous Na₂Si₂O₅", "note": "Of the 6 bonds studied, the molecule splits at another bond first at 1 and falls apart with no barrier once it's put there at 1."}, {"member": "amorphous SiOCN with 11% H", "r²SCAN+rVV10": 0.71, "r²SCAN": 0.74, "rev-vdW-DF2": 0.71, "PBE0-D3(BJ)": 0.82}, {"member": "amorphous SiO₂", "r²SCAN+rVV10": 0.9, "r²SCAN": 0.89, "rev-vdW-DF2": 0.84, "PBE0-D3(BJ)": 0.89}, {"member": "amorphous SiO₂ of low density", "note": "M and X stay bonded.", "r²SCAN+rVV10": 0.72, "r²SCAN": 0.74, "rev-vdW-DF2": 0.7, "PBE0-D3(BJ)": 0.81}, {"member": "amorphous SiO₂ of ordinary density, built by bond switching", "note": "M and X stay bonded.", "r²SCAN+rVV10": 0.62, "r²SCAN": 0.62, "rev-vdW-DF2": 0.57, "PBE0-D3(BJ)": 0.65}, {"member": "amorphous SiO₂ with one OH group to six Si", "note": "M and X stay bonded.", "rev-vdW-DF2": 0.89, "PBE0-D3(BJ)": 1.02}, {"member": "amorphous SiOₓ with x = 1.5", "r²SCAN+rVV10": 0.75, "r²SCAN": 0.75, "rev-vdW-DF2": 0.71, "PBE0-D3(BJ)": 0.78}, {"member": "amorphous SiOₓ with x = 1.75", "r²SCAN+rVV10": 0.69, "r²SCAN": 0.68, "rev-vdW-DF2": 0.6, "PBE0-D3(BJ)": 0.69}, {"member": "amorphous Si₂N₂O", "note": "Of the 7 bonds studied, the molecule splits at another bond first at 2. M and X stay bonded.", "r²SCAN+rVV10": 0.63, "r²SCAN": 0.62, "rev-vdW-DF2": 0.61, "PBE0-D3(BJ)": 0.64}, {"member": "amorphous Si₄O₅N₂", "r²SCAN+rVV10": 0.64, "r²SCAN": 0.65, "rev-vdW-DF2": 0.59, "PBE0-D3(BJ)": 0.71}, {"member": "amorphous Y₂Si₂O₇", "note": "Of the 7 bonds studied, the molecule splits at another bond first at 3 and falls apart with no barrier once it's put there at 1. By the potential, the molecule splits at another bond first at 6 of 24 random bonds, so it may have easier ways to react. M and X stay bonded.", "r²SCAN+rVV10": 0.23, "r²SCAN": 0.23, "rev-vdW-DF2": 0.26, "PBE0-D3(BJ)": 0.22}, {"member": "amorphous Zn₂SiO₄", "note": "Of the 6 bonds studied, the molecule splits at another bond first at 3. By the potential, the molecule splits at another bond first at 4 of 24 random bonds, so it may have easier ways to react. It counts from a minimum at which the reaction has already begun. The path's stretches weren't all joined by saddles' own descents, so it may have a further hump.", "r²SCAN+rVV10": 0.63, "r²SCAN": 0.64, "rev-vdW-DF2": 0.44, "PBE0-D3(BJ)": 0.68}, {"member": "amorphous silicon oxycarbide with 9% C and no H", "r²SCAN+rVV10": 0.38, "r²SCAN": 0.39, "rev-vdW-DF2": 0.41, "PBE0-D3(BJ)": 0.42}, {"member": "borophosphosilicate glass with three B and two P to 14 Si", "r²SCAN+rVV10": 0.89, "r²SCAN": 0.89, "rev-vdW-DF2": 0.86, "PBE0-D3(BJ)": 0.91}, {"member": "borosilicate glass with four B to 15 Si", "r²SCAN+rVV10": 1.1, "r²SCAN": 1.11, "rev-vdW-DF2": 1.08, "PBE0-D3(BJ)": 1.15}, {"member": "densified amorphous SiO₂", "r²SCAN+rVV10": 0.58, "r²SCAN": 0.57, "rev-vdW-DF2": 0.61, "PBE0-D3(BJ)": 0.56}, {"member": "fluorosilicate glass (SiOF) with 7% F", "note": "M and X stay bonded.", "r²SCAN+rVV10": 1.01, "r²SCAN": 1.01, "rev-vdW-DF2": 0.96, "PBE0-D3(BJ)": 1.04}, {"member": "organosilicate glass (SiCOH) with CH₂ as a quarter of its bridges", "r²SCAN+rVV10": 0.87, "r²SCAN": 0.9, "rev-vdW-DF2": 0.88}, {"member": "organosilicate glass (SiCOH) with one methyl group to each Si", "note": "The path's stretches weren't all joined by saddles' own descents, so it may have a further hump.", "r²SCAN+rVV10": 1.11, "r²SCAN": 1.12, "rev-vdW-DF2": 1.08, "PBE0-D3(BJ)": 1.18}, {"member": "organosilicate glass (SiCOH) with one methyl group to three Si", "r²SCAN+rVV10": 0.93, "r²SCAN": 0.95, "rev-vdW-DF2": 0.94, "PBE0-D3(BJ)": 1.0}, {"member": "organosilicate glass (SiCOH) with two methyl groups to three Si", "r²SCAN+rVV10": 1.0, "r²SCAN": 1.01, "rev-vdW-DF2": 0.92, "PBE0-D3(BJ)": 1.07}, {"member": "phosphosilicate glass with one P to eight Si", "note": "Of the 7 bonds studied, the molecule splits at another bond first at 1.", "r²SCAN+rVV10": 0.88, "r²SCAN": 0.89, "rev-vdW-DF2": 0.86, "PBE0-D3(BJ)": 0.96}, {"member": "porous organosilicate glass (SiCOH) with two methyl groups to three Si", "r²SCAN+rVV10": 1.1, "r²SCAN": 1.12, "rev-vdW-DF2": 1.03, "PBE0-D3(BJ)": 1.19}]}, {"quantity": "the lowest energy of reaction, in eV", "methods_and_checks": ["Plane-wave PAW DFT in VASP 6.6.1, at Γ, in periodic amorphous cells with no surface, which a learned potential quenched or annealed and DFT relaxed. The learned potential PET-MAD searched the bonds, and r²SCAN+rVV10 repeated a few. The other methods are single points at its structures. A molecule H–Y splits across a bond M–X, to give M–Y and X–H. It reacts, with no second one to help it, and energies have no zero-point term. A top is a path's highest saddle, and its barrier counts from the lowest minimum found before it, inside the film. A lowest value is among the few bonds that DFT repeated, and a typical one is a mean over about three near the potential's median. Energies over the free gas include the strain of making room in a cell of fixed volume, which a surface would spare, and which can outweigh the bonds' own energies in a dense film or for a large molecule. At a metal, Y usually ends among several cations, of which M is only one and needn't be the nearest, so a film's different bonds can give much the same products. In a silicate X may have no second Si, so that the reaction there cuts no bridge between two Si. These reactions missed our thin check against measurements: the lowest energies of reaction were about 1.1 eV (530%) too low, the measured ones lay between our lowest and typical ones, and one of three orders was wrong. In small molecules all four functionals put such tops about 0.2 eV (15%) under CCSD(T)'s, so their agreement doesn't bound the error. A typical value is also unsure by about 0.2 eV (11 to 27%), from the choice of bonds. In films with a metal, a harder search moved values by up to 0.4 eV (about half their size), and a large molecule's typical ones by far more."], "members": [{"member": "amorphous Al₂SiO₅", "r²SCAN+rVV10": -1.21, "r²SCAN": -1.03, "PBE0-D3(BJ)": -1.0}, {"member": "amorphous CaMgSi₂O₆", "r²SCAN+rVV10": -1.44, "r²SCAN": -1.26, "rev-vdW-DF2": -1.16, "PBE0-D3(BJ)": -1.27}, {"member": "amorphous Hf₂Si₂O₅N₂", "note": "M and X stay bonded.", "r²SCAN+rVV10": -1.03, "r²SCAN": -0.83, "rev-vdW-DF2": -0.86, "PBE0-D3(BJ)": -0.83}, {"member": "amorphous La₂Si₂O₇", "r²SCAN+rVV10": -1.39, "r²SCAN": -1.17, "rev-vdW-DF2": -1.18, "PBE0-D3(BJ)": -1.13}, {"member": "amorphous MgSiO₃", "r²SCAN+rVV10": -1.26, "r²SCAN": -1.07, "rev-vdW-DF2": -1.2, "PBE0-D3(BJ)": -1.05}, {"member": "amorphous Na₂Si₂O₅", "note": "M and X stay bonded.", "r²SCAN+rVV10": -1.46, "r²SCAN": -1.31, "rev-vdW-DF2": -1.3, "PBE0-D3(BJ)": -1.34}, {"member": "amorphous SiOCN with 11% H", "r²SCAN+rVV10": -1.44, "r²SCAN": -1.29, "rev-vdW-DF2": -1.24, "PBE0-D3(BJ)": -1.26}, {"member": "amorphous SiO₂", "r²SCAN+rVV10": -1.2, "r²SCAN": -1.06, "rev-vdW-DF2": -0.98, "PBE0-D3(BJ)": -1.07}, {"member": "amorphous SiO₂ of low density", "r²SCAN+rVV10": -0.91, "r²SCAN": -0.82, "rev-vdW-DF2": -0.69, "PBE0-D3(BJ)": -0.79}, {"member": "amorphous SiO₂ of ordinary density, built by bond switching", "r²SCAN+rVV10": -1.28, "r²SCAN": -1.15, "rev-vdW-DF2": -1.01, "PBE0-D3(BJ)": -1.15}, {"member": "amorphous SiO₂ with one OH group to six Si", "r²SCAN+rVV10": -0.83, "r²SCAN": -0.68, "rev-vdW-DF2": -0.81, "PBE0-D3(BJ)": -0.69}, {"member": "amorphous SiOₓ with x = 1.5", "r²SCAN+rVV10": -0.7, "r²SCAN": -0.55, "rev-vdW-DF2": -0.55, "PBE0-D3(BJ)": -0.54}, {"member": "amorphous SiOₓ with x = 1.75", "r²SCAN+rVV10": -1.02, "r²SCAN": -0.88, "rev-vdW-DF2": -0.74, "PBE0-D3(BJ)": -0.88}, {"member": "amorphous Si₂N₂O", "r²SCAN+rVV10": -1.38, "r²SCAN": -1.19, "rev-vdW-DF2": -1.1, "PBE0-D3(BJ)": -1.26}, {"member": "amorphous Si₄O₅N₂", "note": "M and X stay bonded.", "r²SCAN+rVV10": -1.6, "r²SCAN": -1.43, "rev-vdW-DF2": -1.28, "PBE0-D3(BJ)": -1.49}, {"member": "amorphous Y₂Si₂O₇", "r²SCAN+rVV10": -1.49, "r²SCAN": -1.29, "rev-vdW-DF2": -1.2, "PBE0-D3(BJ)": -1.3}, {"member": "amorphous Zn₂SiO₄", "r²SCAN+rVV10": -1.14, "r²SCAN": -0.95, "rev-vdW-DF2": -0.88}, {"member": "amorphous silicon oxycarbide with 9% C and no H", "r²SCAN+rVV10": -1.91, "r²SCAN": -1.79, "rev-vdW-DF2": -1.45, "PBE0-D3(BJ)": -1.91}, {"member": "borophosphosilicate glass with three B and two P to 14 Si", "r²SCAN+rVV10": -0.76, "r²SCAN": -0.62, "rev-vdW-DF2": -0.63, "PBE0-D3(BJ)": -0.6}, {"member": "borosilicate glass with four B to 15 Si", "r²SCAN+rVV10": -1.05, "r²SCAN": -0.92, "rev-vdW-DF2": -0.8, "PBE0-D3(BJ)": -0.93}, {"member": "densified amorphous SiO₂", "r²SCAN+rVV10": -1.23, "r²SCAN": -1.08, "rev-vdW-DF2": -0.86, "PBE0-D3(BJ)": -1.13}, {"member": "fluorosilicate glass (SiOF) with 7% F", "r²SCAN+rVV10": -0.7, "r²SCAN": -0.57, "rev-vdW-DF2": -0.61, "PBE0-D3(BJ)": -0.54}, {"member": "organosilicate glass (SiCOH) with CH₂ as a quarter of its bridges", "r²SCAN+rVV10": -0.65, "r²SCAN": -0.51, "rev-vdW-DF2": -0.56, "PBE0-D3(BJ)": -0.49}, {"member": "organosilicate glass (SiCOH) with one methyl group to each Si", "r²SCAN+rVV10": -0.82, "r²SCAN": -0.72, "rev-vdW-DF2": -0.78, "PBE0-D3(BJ)": -0.71}, {"member": "organosilicate glass (SiCOH) with one methyl group to three Si", "r²SCAN+rVV10": -0.98, "r²SCAN": -0.92, "rev-vdW-DF2": -0.89, "PBE0-D3(BJ)": -0.91}, {"member": "organosilicate glass (SiCOH) with two methyl groups to three Si", "r²SCAN+rVV10": -0.81, "r²SCAN": -0.7, "rev-vdW-DF2": -0.7, "PBE0-D3(BJ)": -0.68}, {"member": "phosphosilicate glass with one P to eight Si", "r²SCAN+rVV10": -1.0, "r²SCAN": -0.83, "rev-vdW-DF2": -0.64, "PBE0-D3(BJ)": -0.85}, {"member": "porous organosilicate glass (SiCOH) with two methyl groups to three Si", "r²SCAN+rVV10": -0.67, "r²SCAN": -0.6, "rev-vdW-DF2": -0.63, "PBE0-D3(BJ)": -0.64}]}, {"quantity": "a typical top over the free gas, in eV", "methods_and_checks": ["Plane-wave PAW DFT in VASP 6.6.1, at Γ, in periodic amorphous cells with no surface, which a learned potential quenched or annealed and DFT relaxed. The learned potential PET-MAD searched the bonds, and r²SCAN+rVV10 repeated a few. The other methods are single points at its structures. A molecule H–Y splits across a bond M–X, to give M–Y and X–H. It reacts, with no second one to help it, and energies have no zero-point term. A top is a path's highest saddle, and its barrier counts from the lowest minimum found before it, inside the film. A lowest value is among the few bonds that DFT repeated, and a typical one is a mean over about three near the potential's median. Energies over the free gas include the strain of making room in a cell of fixed volume, which a surface would spare, and which can outweigh the bonds' own energies in a dense film or for a large molecule. At a metal, Y usually ends among several cations, of which M is only one and needn't be the nearest, so a film's different bonds can give much the same products. In a silicate X may have no second Si, so that the reaction there cuts no bridge between two Si. These reactions missed our thin check against measurements: the lowest energies of reaction were about 1.1 eV (530%) too low, the measured ones lay between our lowest and typical ones, and one of three orders was wrong. In small molecules all four functionals put such tops about 0.2 eV (15%) under CCSD(T)'s, so their agreement doesn't bound the error. A typical value is also unsure by about 0.2 eV (11 to 27%), from the choice of bonds. In films with a metal, a harder search moved values by up to 0.4 eV (about half their size), and a large molecule's typical ones by far more."], "members": [{"member": "amorphous Al₂SiO₅", "note": "It's over 2 bonds. Of the 3 typical bonds studied, the molecule splits at another bond first at 1. A doubt at one of them: With the gas taken from the path's start, the film relaxes to a form 0.14 eV over its first, so energies over the bare film may be too high by as much, and the barrier off by as much.", "r²SCAN+rVV10": 0.93, "r²SCAN": 1.13, "rev-vdW-DF2": 0.98, "PBE0-D3(BJ)": 1.13}, {"member": "amorphous CaMgSi₂O₆", "note": "It's over 2 bonds. The potential found a path of this reaction's own at only 14 of 24 random bonds. Of the 3 typical bonds studied, the molecule splits at another bond first at 1.", "r²SCAN+rVV10": 0.72, "r²SCAN": 0.89, "rev-vdW-DF2": 0.85, "PBE0-D3(BJ)": 0.86}, {"member": "amorphous Hf₂Si₂O₅N₂", "note": "It's over 2 bonds. The potential found a path of this reaction's own at only 9 of 24 random bonds. Of the 3 typical bonds studied, the molecule splits at another bond first at 1. M and X stay bonded at 2 of them. A doubt at one of them: The path's stretches weren't all joined by saddles' own descents, so it may have a further hump.", "r²SCAN+rVV10": 0.64, "r²SCAN": 0.84, "rev-vdW-DF2": 0.69, "PBE0-D3(BJ)": 0.81}, {"member": "amorphous La₂Si₂O₇", "note": "It's over 2 bonds. The potential found a path of this reaction's own at only 9 of 24 random bonds. Of the 3 typical bonds studied, the molecule splits at another bond first at 1. M and X stay bonded at 2 of them.", "r²SCAN+rVV10": 0.55, "r²SCAN": 0.76, "rev-vdW-DF2": 0.7, "PBE0-D3(BJ)": 0.79}, {"member": "amorphous MgSiO₃", "note": "It's over 3 bonds. The potential found a path of this reaction's own at only 11 of 24 random bonds. M and X stay bonded at 1 of them. A doubt at one of them: The path's stretches weren't all joined by saddles' own descents, so it may have a further hump.", "r²SCAN+rVV10": 1.32, "r²SCAN": 1.52, "rev-vdW-DF2": 1.43, "PBE0-D3(BJ)": 1.48}, {"member": "amorphous Na₂Si₂O₅", "note": "It's over 3 bonds. A doubt at one of them: The path's own end is only 0.14 eV under its top, so the way on to the products' lowest form may pass higher.", "r²SCAN+rVV10": 0.67, "r²SCAN": 0.85, "rev-vdW-DF2": 0.83, "PBE0-D3(BJ)": 0.87}, {"member": "amorphous SiOCN with 11% H", "note": "It's over 3 bonds. M and X stay bonded at 3 of them. A doubt at one of them: The path's own end is only 0.17 eV under its top, so the way on to the products' lowest form may pass higher.", "r²SCAN+rVV10": 1.13, "r²SCAN": 1.29, "rev-vdW-DF2": 1.17, "PBE0-D3(BJ)": 1.28}, {"member": "amorphous SiO₂", "note": "It's over 3 bonds.", "r²SCAN+rVV10": 0.87, "r²SCAN": 1.03, "rev-vdW-DF2": 0.91, "PBE0-D3(BJ)": 1.05}, {"member": "amorphous SiO₂ of low density", "note": "It's over 3 bonds. M and X stay bonded at 2 of them.", "r²SCAN+rVV10": 0.88, "r²SCAN": 1.04, "rev-vdW-DF2": 0.96, "PBE0-D3(BJ)": 1.07}, {"member": "amorphous SiO₂ of ordinary density, built by bond switching", "note": "It's over 3 bonds.", "r²SCAN+rVV10": 1.12, "r²SCAN": 1.28, "rev-vdW-DF2": 1.14, "PBE0-D3(BJ)": 1.29}, {"member": "amorphous SiO₂ with one OH group to six Si", "note": "It's over 3 bonds. M and X stay bonded at 2 of them.", "r²SCAN+rVV10": 0.89, "r²SCAN": 1.05, "PBE0-D3(BJ)": 1.07}, {"member": "amorphous SiOₓ with x = 1.5", "note": "It's over 3 bonds.", "r²SCAN+rVV10": 1.0, "r²SCAN": 1.16, "rev-vdW-DF2": 1.06, "PBE0-D3(BJ)": 1.16}, {"member": "amorphous SiOₓ with x = 1.75", "note": "It's over 3 bonds. M and X stay bonded at 3 of them. A doubt at one of them: The path's own end is only 0.13 eV under its top, so the way on to the products' lowest form may pass higher.", "r²SCAN+rVV10": 0.99, "r²SCAN": 1.15, "rev-vdW-DF2": 1.03, "PBE0-D3(BJ)": 1.17}, {"member": "amorphous Si₂N₂O", "note": "It's over 3 bonds. M and X stay bonded at 3 of them. A doubt at one of them: The path's stretches weren't all joined by saddles' own descents, so it may have a further hump.", "r²SCAN+rVV10": 1.51, "r²SCAN": 1.73, "rev-vdW-DF2": 1.53, "PBE0-D3(BJ)": 1.68}, {"member": "amorphous Si₄O₅N₂", "note": "It's over 3 bonds. M and X stay bonded at 1 of them. A doubt at one of them: The path's own end is only 0.18 eV under its top, so the way on to the products' lowest form may pass higher. A doubt at one of them: The path's stretches weren't all joined by saddles' own descents, so it may have a further hump.", "r²SCAN+rVV10": 1.03, "r²SCAN": 1.21, "rev-vdW-DF2": 1.03, "PBE0-D3(BJ)": 1.2}, {"member": "amorphous Y₂Si₂O₇", "note": "It's over 2 bonds. The potential found a path of this reaction's own at only 13 of 24 random bonds. A doubt at one of them: The path's stretches weren't all joined by saddles' own descents, so it may have a further hump.", "r²SCAN+rVV10": 1.22, "r²SCAN": 1.42, "rev-vdW-DF2": 1.3, "PBE0-D3(BJ)": 1.41}, {"member": "amorphous Zn₂SiO₄", "note": "Of the 3 typical bonds studied, the molecule splits at another bond first at 2."}, {"member": "amorphous silicon oxycarbide with 9% C and no H", "note": "It's over 3 bonds. M and X stay bonded at 3 of them. A doubt at one of them: The path's own end is only 0.14 eV under its top, so the way on to the products' lowest form may pass higher.", "r²SCAN+rVV10": 0.82, "r²SCAN": 1.01, "rev-vdW-DF2": 0.87, "PBE0-D3(BJ)": 1.02}, {"member": "borophosphosilicate glass with three B and two P to 14 Si", "note": "It's over 3 bonds.", "r²SCAN+rVV10": 0.91, "r²SCAN": 1.07, "rev-vdW-DF2": 1.0, "PBE0-D3(BJ)": 1.07}, {"member": "borosilicate glass with four B to 15 Si", "note": "It's over 3 bonds.", "r²SCAN+rVV10": 0.93, "r²SCAN": 1.08, "PBE0-D3(BJ)": 1.11}, {"member": "densified amorphous SiO₂", "note": "It's over 3 bonds. M and X stay bonded at 1 of them.", "r²SCAN+rVV10": 1.02, "r²SCAN": 1.2, "rev-vdW-DF2": 1.12, "PBE0-D3(BJ)": 1.24}, {"member": "fluorosilicate glass (SiOF) with 7% F", "note": "It's over 3 bonds.", "r²SCAN+rVV10": 0.95, "r²SCAN": 1.1, "rev-vdW-DF2": 1.03, "PBE0-D3(BJ)": 1.13}, {"member": "organosilicate glass (SiCOH) with CH₂ as a quarter of its bridges", "note": "It's over 3 bonds.", "r²SCAN+rVV10": 1.01, "r²SCAN": 1.15, "rev-vdW-DF2": 1.03, "PBE0-D3(BJ)": 1.15}, {"member": "organosilicate glass (SiCOH) with one methyl group to each Si", "note": "It's over 3 bonds. A doubt at one of them: The path's stretches weren't all joined by saddles' own descents, so it may have a further hump.", "r²SCAN+rVV10": 0.86, "r²SCAN": 0.99, "rev-vdW-DF2": 0.86, "PBE0-D3(BJ)": 1.01}, {"member": "organosilicate glass (SiCOH) with one methyl group to three Si", "note": "It's over 3 bonds. A doubt at one of them: The path's stretches weren't all joined by saddles' own descents, so it may have a further hump.", "r²SCAN+rVV10": 0.95, "r²SCAN": 1.09, "rev-vdW-DF2": 0.98, "PBE0-D3(BJ)": 1.12}, {"member": "organosilicate glass (SiCOH) with two methyl groups to three Si", "note": "It's over 3 bonds.", "r²SCAN+rVV10": 0.89, "r²SCAN": 1.03, "rev-vdW-DF2": 0.93, "PBE0-D3(BJ)": 1.07}, {"member": "phosphosilicate glass with one P to eight Si", "note": "It's over 3 bonds. A doubt at one of them: The path's stretches weren't all joined by saddles' own descents, so it may have a further hump.", "r²SCAN+rVV10": 1.14, "r²SCAN": 1.31, "rev-vdW-DF2": 1.15, "PBE0-D3(BJ)": 1.33}, {"member": "porous organosilicate glass (SiCOH) with two methyl groups to three Si", "note": "It's over 3 bonds.", "r²SCAN+rVV10": 0.89, "r²SCAN": 1.02, "rev-vdW-DF2": 0.9, "PBE0-D3(BJ)": 1.04}]}, {"quantity": "a typical barrier, in eV", "methods_and_checks": ["Plane-wave PAW DFT in VASP 6.6.1, at Γ, in periodic amorphous cells with no surface, which a learned potential quenched or annealed and DFT relaxed. The learned potential PET-MAD searched the bonds, and r²SCAN+rVV10 repeated a few. The other methods are single points at its structures. A molecule H–Y splits across a bond M–X, to give M–Y and X–H. It reacts, with no second one to help it, and energies have no zero-point term. A top is a path's highest saddle, and its barrier counts from the lowest minimum found before it, inside the film. A lowest value is among the few bonds that DFT repeated, and a typical one is a mean over about three near the potential's median. Energies over the free gas include the strain of making room in a cell of fixed volume, which a surface would spare, and which can outweigh the bonds' own energies in a dense film or for a large molecule. At a metal, Y usually ends among several cations, of which M is only one and needn't be the nearest, so a film's different bonds can give much the same products. In a silicate X may have no second Si, so that the reaction there cuts no bridge between two Si. These reactions missed our thin check against measurements: the lowest energies of reaction were about 1.1 eV (530%) too low, the measured ones lay between our lowest and typical ones, and one of three orders was wrong. In small molecules all four functionals put such tops about 0.2 eV (15%) under CCSD(T)'s, so their agreement doesn't bound the error. A typical value is also unsure by about 0.2 eV (11 to 27%), from the choice of bonds. In films with a metal, a harder search moved values by up to 0.4 eV (about half their size), and a large molecule's typical ones by far more."], "members": [{"member": "amorphous Al₂SiO₅", "note": "It's over 2 bonds. Of the 3 typical bonds studied, the molecule splits at another bond first at 1. A doubt at one of them: With the gas taken from the path's start, the film relaxes to a form 0.14 eV over its first, so energies over the bare film may be too high by as much, and the barrier off by as much.", "r²SCAN+rVV10": 1.42, "r²SCAN": 1.41, "rev-vdW-DF2": 1.39, "PBE0-D3(BJ)": 1.4}, {"member": "amorphous CaMgSi₂O₆", "note": "It's over 2 bonds. The potential found a path of this reaction's own at only 14 of 24 random bonds. Of the 3 typical bonds studied, the molecule splits at another bond first at 1.", "r²SCAN+rVV10": 1.64, "r²SCAN": 1.65, "rev-vdW-DF2": 1.6, "PBE0-D3(BJ)": 1.65}, {"member": "amorphous Hf₂Si₂O₅N₂", "note": "It's over 2 bonds. The potential found a path of this reaction's own at only 9 of 24 random bonds. Of the 3 typical bonds studied, the molecule splits at another bond first at 1. M and X stay bonded at 2 of them. A doubt at one of them: The path's stretches weren't all joined by saddles' own descents, so it may have a further hump.", "r²SCAN+rVV10": 1.3, "r²SCAN": 1.31, "rev-vdW-DF2": 1.19, "PBE0-D3(BJ)": 1.34}, {"member": "amorphous La₂Si₂O₇", "note": "It's over 2 bonds. The potential found a path of this reaction's own at only 9 of 24 random bonds. Of the 3 typical bonds studied, the molecule splits at another bond first at 1. M and X stay bonded at 2 of them.", "r²SCAN+rVV10": 0.98, "r²SCAN": 1.0, "rev-vdW-DF2": 0.93, "PBE0-D3(BJ)": 1.07}, {"member": "amorphous MgSiO₃", "note": "It's over 3 bonds. The potential found a path of this reaction's own at only 11 of 24 random bonds. M and X stay bonded at 1 of them. A doubt at one of them: The path's stretches weren't all joined by saddles' own descents, so it may have a further hump.", "r²SCAN+rVV10": 1.4, "r²SCAN": 1.41, "rev-vdW-DF2": 1.33, "PBE0-D3(BJ)": 1.42}, {"member": "amorphous Na₂Si₂O₅", "note": "It's over 3 bonds. A doubt at one of them: The path's own end is only 0.14 eV under its top, so the way on to the products' lowest form may pass higher.", "r²SCAN+rVV10": 1.52, "r²SCAN": 1.54, "rev-vdW-DF2": 1.48, "PBE0-D3(BJ)": 1.58}, {"member": "amorphous SiOCN with 11% H", "note": "It's over 3 bonds. M and X stay bonded at 3 of them. A doubt at one of them: The path's own end is only 0.17 eV under its top, so the way on to the products' lowest form may pass higher.", "r²SCAN+rVV10": 1.73, "r²SCAN": 1.75, "rev-vdW-DF2": 1.7, "PBE0-D3(BJ)": 1.79}, {"member": "amorphous SiO₂", "note": "It's over 3 bonds.", "r²SCAN+rVV10": 1.31, "r²SCAN": 1.32, "rev-vdW-DF2": 1.25, "PBE0-D3(BJ)": 1.36}, {"member": "amorphous SiO₂ of low density", "note": "It's over 3 bonds. M and X stay bonded at 2 of them.", "r²SCAN+rVV10": 1.2, "r²SCAN": 1.24, "rev-vdW-DF2": 1.23, "PBE0-D3(BJ)": 1.29}, {"member": "amorphous SiO₂ of ordinary density, built by bond switching", "note": "It's over 3 bonds.", "r²SCAN+rVV10": 1.53, "r²SCAN": 1.54, "rev-vdW-DF2": 1.44, "PBE0-D3(BJ)": 1.57}, {"member": "amorphous SiO₂ with one OH group to six Si", "note": "It's over 3 bonds. M and X stay bonded at 2 of them.", "r²SCAN+rVV10": 1.2, "r²SCAN": 1.21, "rev-vdW-DF2": 1.15, "PBE0-D3(BJ)": 1.23}, {"member": "amorphous SiOₓ with x = 1.5", "note": "It's over 3 bonds.", "r²SCAN+rVV10": 1.58, "r²SCAN": 1.58, "rev-vdW-DF2": 1.54, "PBE0-D3(BJ)": 1.61}, {"member": "amorphous SiOₓ with x = 1.75", "note": "It's over 3 bonds. M and X stay bonded at 3 of them. A doubt at one of them: The path's own end is only 0.13 eV under its top, so the way on to the products' lowest form may pass higher.", "r²SCAN+rVV10": 1.46, "r²SCAN": 1.47, "rev-vdW-DF2": 1.38, "PBE0-D3(BJ)": 1.51}, {"member": "amorphous Si₂N₂O", "note": "It's over 3 bonds. M and X stay bonded at 3 of them. A doubt at one of them: The path's stretches weren't all joined by saddles' own descents, so it may have a further hump.", "r²SCAN+rVV10": 1.72, "r²SCAN": 1.72, "rev-vdW-DF2": 1.59, "PBE0-D3(BJ)": 1.73}, {"member": "amorphous Si₄O₅N₂", "note": "It's over 3 bonds. M and X stay bonded at 1 of them. A doubt at one of them: The path's own end is only 0.18 eV under its top, so the way on to the products' lowest form may pass higher. A doubt at one of them: The path's stretches weren't all joined by saddles' own descents, so it may have a further hump.", "r²SCAN+rVV10": 1.49, "r²SCAN": 1.51, "rev-vdW-DF2": 1.39, "PBE0-D3(BJ)": 1.54}, {"member": "amorphous Y₂Si₂O₇", "note": "It's over 2 bonds. The potential found a path of this reaction's own at only 13 of 24 random bonds. A doubt at one of them: The path's stretches weren't all joined by saddles' own descents, so it may have a further hump.", "r²SCAN+rVV10": 1.31, "r²SCAN": 1.31, "rev-vdW-DF2": 1.26, "PBE0-D3(BJ)": 1.34}, {"member": "amorphous Zn₂SiO₄", "note": "Of the 3 typical bonds studied, the molecule splits at another bond first at 2."}, {"member": "amorphous silicon oxycarbide with 9% C and no H", "note": "It's over 3 bonds. M and X stay bonded at 3 of them. A doubt at one of them: The path's own end is only 0.14 eV under its top, so the way on to the products' lowest form may pass higher.", "r²SCAN+rVV10": 1.27, "r²SCAN": 1.3, "rev-vdW-DF2": 1.21, "PBE0-D3(BJ)": 1.35}, {"member": "borophosphosilicate glass with three B and two P to 14 Si", "note": "It's over 3 bonds.", "r²SCAN+rVV10": 1.27, "r²SCAN": 1.28, "rev-vdW-DF2": 1.23, "PBE0-D3(BJ)": 1.31}, {"member": "borosilicate glass with four B to 15 Si", "note": "It's over 3 bonds.", "r²SCAN+rVV10": 1.36, "r²SCAN": 1.38, "rev-vdW-DF2": 1.32, "PBE0-D3(BJ)": 1.45}, {"member": "densified amorphous SiO₂", "note": "It's over 3 bonds. M and X stay bonded at 1 of them.", "r²SCAN+rVV10": 1.35, "r²SCAN": 1.37, "rev-vdW-DF2": 1.3, "PBE0-D3(BJ)": 1.41}, {"member": "fluorosilicate glass (SiOF) with 7% F", "note": "It's over 3 bonds.", "r²SCAN+rVV10": 1.24, "r²SCAN": 1.25, "rev-vdW-DF2": 1.19, "PBE0-D3(BJ)": 1.28}, {"member": "organosilicate glass (SiCOH) with CH₂ as a quarter of its bridges", "note": "It's over 3 bonds.", "r²SCAN+rVV10": 1.51, "r²SCAN": 1.52, "rev-vdW-DF2": 1.46, "PBE0-D3(BJ)": 1.56}, {"member": "organosilicate glass (SiCOH) with one methyl group to each Si", "note": "It's over 3 bonds. A doubt at one of them: The path's stretches weren't all joined by saddles' own descents, so it may have a further hump.", "r²SCAN+rVV10": 1.27, "r²SCAN": 1.27, "rev-vdW-DF2": 1.2, "PBE0-D3(BJ)": 1.31}, {"member": "organosilicate glass (SiCOH) with one methyl group to three Si", "note": "It's over 3 bonds. A doubt at one of them: The path's stretches weren't all joined by saddles' own descents, so it may have a further hump.", "r²SCAN+rVV10": 1.41, "r²SCAN": 1.44, "rev-vdW-DF2": 1.38, "PBE0-D3(BJ)": 1.49}, {"member": "organosilicate glass (SiCOH) with two methyl groups to three Si", "note": "It's over 3 bonds.", "r²SCAN+rVV10": 1.31, "r²SCAN": 1.33, "rev-vdW-DF2": 1.26, "PBE0-D3(BJ)": 1.4}, {"member": "phosphosilicate glass with one P to eight Si", "note": "It's over 3 bonds. A doubt at one of them: The path's stretches weren't all joined by saddles' own descents, so it may have a further hump.", "r²SCAN+rVV10": 1.69, "r²SCAN": 1.7, "rev-vdW-DF2": 1.59, "PBE0-D3(BJ)": 1.74}, {"member": "porous organosilicate glass (SiCOH) with two methyl groups to three Si", "note": "It's over 3 bonds.", "r²SCAN+rVV10": 1.35, "r²SCAN": 1.39, "rev-vdW-DF2": 1.32, "PBE0-D3(BJ)": 1.45}], "agreement": {"margin": 0.1, "all methods": {"on_each_member's_sign": {"agree": 27, "disagree": 0}, "on_each_pair's_order": {"agree": 206, "disagree": 0, "too_close_to_tell": 145}}, "r²SCAN against r²SCAN+rVV10": {"on_each_member's_sign": {"agree": 27, "disagree": 0}, "on_each_pair's_order": {"agree": 226, "disagree": 0, "too_close_to_tell": 125}, "mean_difference": 0.0141, "mean_absolute_difference_as_percent_of_the_mean_size": 1.1, "mean_absolute_difference_in_changes_between_members_as_percent_of_their_mean_size": 6.4}, "rev-vdW-DF2 against r²SCAN+rVV10": {"on_each_member's_sign": {"agree": 27, "disagree": 0}, "on_each_pair's_order": {"agree": 219, "disagree": 0, "too_close_to_tell": 132}, "mean_difference": -0.0559, "mean_absolute_difference_as_percent_of_the_mean_size": 4.2, "mean_absolute_difference_in_changes_between_members_as_percent_of_their_mean_size": 16.8}, "PBE0-D3(BJ) against r²SCAN+rVV10": {"on_each_member's_sign": {"agree": 27, "disagree": 0}, "on_each_pair's_order": {"agree": 218, "disagree": 0, "too_close_to_tell": 133}, "mean_difference": 0.0504, "mean_absolute_difference_as_percent_of_the_mean_size": 3.7, "mean_absolute_difference_in_changes_between_members_as_percent_of_their_mean_size": 16.3}}}, {"quantity": "a typical energy of reaction, in eV", "methods_and_checks": ["Plane-wave PAW DFT in VASP 6.6.1, at Γ, in periodic amorphous cells with no surface, which a learned potential quenched or annealed and DFT relaxed. The learned potential PET-MAD searched the bonds, and r²SCAN+rVV10 repeated a few. The other methods are single points at its structures. A molecule H–Y splits across a bond M–X, to give M–Y and X–H. It reacts, with no second one to help it, and energies have no zero-point term. A top is a path's highest saddle, and its barrier counts from the lowest minimum found before it, inside the film. A lowest value is among the few bonds that DFT repeated, and a typical one is a mean over about three near the potential's median. Energies over the free gas include the strain of making room in a cell of fixed volume, which a surface would spare, and which can outweigh the bonds' own energies in a dense film or for a large molecule. At a metal, Y usually ends among several cations, of which M is only one and needn't be the nearest, so a film's different bonds can give much the same products. In a silicate X may have no second Si, so that the reaction there cuts no bridge between two Si. These reactions missed our thin check against measurements: the lowest energies of reaction were about 1.1 eV (530%) too low, the measured ones lay between our lowest and typical ones, and one of three orders was wrong. In small molecules all four functionals put such tops about 0.2 eV (15%) under CCSD(T)'s, so their agreement doesn't bound the error. A typical value is also unsure by about 0.2 eV (11 to 27%), from the choice of bonds. In films with a metal, a harder search moved values by up to 0.4 eV (about half their size), and a large molecule's typical ones by far more."], "members": [{"member": "amorphous Al₂SiO₅", "note": "It's over 3 bonds. A doubt at one of them: With the gas taken from the path's start, the film relaxes to a form 0.14 eV over its first, so energies over the bare film may be too high by as much, and the barrier off by as much.", "r²SCAN+rVV10": -0.06, "r²SCAN": 0.12, "rev-vdW-DF2": 0.13, "PBE0-D3(BJ)": 0.07}, {"member": "amorphous CaMgSi₂O₆", "note": "It's over 3 bonds. The potential found a path of this reaction's own at only 14 of 24 random bonds.", "r²SCAN+rVV10": -0.15, "r²SCAN": 0.02, "rev-vdW-DF2": 0.08, "PBE0-D3(BJ)": -0.04}, {"member": "amorphous Hf₂Si₂O₅N₂", "note": "It's over 3 bonds. The potential found a path of this reaction's own at only 9 of 24 random bonds. M and X stay bonded at 3 of them.", "r²SCAN+rVV10": -0.23, "r²SCAN": -0.03, "rev-vdW-DF2": -0.1, "PBE0-D3(BJ)": -0.06}, {"member": "amorphous La₂Si₂O₇", "note": "It's over 3 bonds. The potential found a path of this reaction's own at only 9 of 24 random bonds. M and X stay bonded at 2 of them.", "r²SCAN+rVV10": 0.15, "r²SCAN": 0.35, "rev-vdW-DF2": 0.33, "PBE0-D3(BJ)": 0.37}, {"member": "amorphous MgSiO₃", "note": "It's over 3 bonds. The potential found a path of this reaction's own at only 11 of 24 random bonds. M and X stay bonded at 1 of them. ", "r²SCAN+rVV10": -0.4, "r²SCAN": -0.21, "rev-vdW-DF2": -0.26, "PBE0-D3(BJ)": -0.23}, {"member": "amorphous Na₂Si₂O₅", "note": "It's over 3 bonds.", "r²SCAN+rVV10": -0.19, "r²SCAN": -0.01, "rev-vdW-DF2": -0.03, "PBE0-D3(BJ)": 0.02}, {"member": "amorphous SiOCN with 11% H", "note": "It's over 3 bonds. M and X stay bonded at 3 of them.", "r²SCAN+rVV10": 0.44, "r²SCAN": 0.61, "rev-vdW-DF2": 0.55, "PBE0-D3(BJ)": 0.57}, {"member": "amorphous SiO₂", "note": "It's over 3 bonds.", "r²SCAN+rVV10": 0.2, "r²SCAN": 0.37, "rev-vdW-DF2": 0.28, "PBE0-D3(BJ)": 0.4}, {"member": "amorphous SiO₂ of low density", "note": "It's over 3 bonds. M and X stay bonded at 2 of them.", "r²SCAN+rVV10": 0.31, "r²SCAN": 0.46, "rev-vdW-DF2": 0.43, "PBE0-D3(BJ)": 0.48}, {"member": "amorphous SiO₂ of ordinary density, built by bond switching", "note": "It's over 3 bonds.", "r²SCAN+rVV10": 0.02, "r²SCAN": 0.19, "rev-vdW-DF2": 0.13, "PBE0-D3(BJ)": 0.22}, {"member": "amorphous SiO₂ with one OH group to six Si", "note": "It's over 3 bonds. M and X stay bonded at 2 of them.", "r²SCAN+rVV10": -0.03, "r²SCAN": 0.13, "rev-vdW-DF2": 0.04, "PBE0-D3(BJ)": 0.12}, {"member": "amorphous SiOₓ with x = 1.5", "note": "It's over 3 bonds.", "r²SCAN+rVV10": 0.22, "r²SCAN": 0.38, "rev-vdW-DF2": 0.36, "PBE0-D3(BJ)": 0.41}, {"member": "amorphous SiOₓ with x = 1.75", "note": "It's over 3 bonds. M and X stay bonded at 3 of them.", "r²SCAN+rVV10": 0.48, "r²SCAN": 0.63, "rev-vdW-DF2": 0.6, "PBE0-D3(BJ)": 0.64}, {"member": "amorphous Si₂N₂O", "note": "It's over 3 bonds. M and X stay bonded at 3 of them.", "r²SCAN+rVV10": 1.05, "r²SCAN": 1.27, "rev-vdW-DF2": 1.06, "PBE0-D3(BJ)": 1.21}, {"member": "amorphous Si₄O₅N₂", "note": "It's over 3 bonds. M and X stay bonded at 1 of them.", "r²SCAN+rVV10": 0.3, "r²SCAN": 0.48, "rev-vdW-DF2": 0.42, "PBE0-D3(BJ)": 0.44}, {"member": "amorphous Y₂Si₂O₇", "note": "It's over 2 bonds. The potential found a path of this reaction's own at only 13 of 24 random bonds.", "r²SCAN+rVV10": 0.34, "r²SCAN": 0.53, "rev-vdW-DF2": 0.55, "PBE0-D3(BJ)": 0.46}, {"member": "amorphous Zn₂SiO₄", "note": "It's over 3 bonds. The potential found a path of this reaction's own at only 13 of 24 random bonds. M and X stay bonded at 1 of them.", "r²SCAN+rVV10": -0.32, "r²SCAN": -0.13, "rev-vdW-DF2": 0.04, "PBE0-D3(BJ)": -0.14}, {"member": "amorphous silicon oxycarbide with 9% C and no H", "note": "It's over 3 bonds. M and X stay bonded at 3 of them.", "r²SCAN+rVV10": 0.24, "r²SCAN": 0.41, "rev-vdW-DF2": 0.33, "PBE0-D3(BJ)": 0.42}, {"member": "borophosphosilicate glass with three B and two P to 14 Si", "note": "It's over 3 bonds.", "r²SCAN+rVV10": -0.09, "r²SCAN": 0.08, "rev-vdW-DF2": 0.04, "PBE0-D3(BJ)": 0.09}, {"member": "borosilicate glass with four B to 15 Si", "note": "It's over 3 bonds.", "r²SCAN+rVV10": 0.08, "r²SCAN": 0.24, "rev-vdW-DF2": 0.2, "PBE0-D3(BJ)": 0.27}, {"member": "densified amorphous SiO₂", "note": "It's over 3 bonds. M and X stay bonded at 1 of them.", "r²SCAN+rVV10": 0.38, "r²SCAN": 0.57, "rev-vdW-DF2": 0.52, "PBE0-D3(BJ)": 0.59}, {"member": "fluorosilicate glass (SiOF) with 7% F", "note": "It's over 3 bonds.", "r²SCAN+rVV10": -0.12, "r²SCAN": 0.04, "rev-vdW-DF2": 0.03, "PBE0-D3(BJ)": 0.06}, {"member": "organosilicate glass (SiCOH) with CH₂ as a quarter of its bridges", "note": "It's over 3 bonds.", "r²SCAN+rVV10": 0.33, "r²SCAN": 0.47, "rev-vdW-DF2": 0.42, "PBE0-D3(BJ)": 0.48}, {"member": "organosilicate glass (SiCOH) with one methyl group to each Si", "note": "It's over 3 bonds.", "r²SCAN+rVV10": -0.43, "r²SCAN": -0.3, "rev-vdW-DF2": -0.31, "PBE0-D3(BJ)": -0.29}, {"member": "organosilicate glass (SiCOH) with one methyl group to three Si", "note": "It's over 3 bonds.", "r²SCAN+rVV10": -0.06, "r²SCAN": 0.1, "rev-vdW-DF2": 0.07, "PBE0-D3(BJ)": 0.12}, {"member": "organosilicate glass (SiCOH) with two methyl groups to three Si", "note": "It's over 3 bonds.", "r²SCAN+rVV10": -0.39, "r²SCAN": -0.26, "rev-vdW-DF2": -0.28, "PBE0-D3(BJ)": -0.26}, {"member": "phosphosilicate glass with one P to eight Si", "note": "It's over 3 bonds.", "r²SCAN+rVV10": -0.05, "r²SCAN": 0.12, "rev-vdW-DF2": 0.04, "PBE0-D3(BJ)": 0.15}, {"member": "porous organosilicate glass (SiCOH) with two methyl groups to three Si", "note": "It's over 3 bonds.", "r²SCAN+rVV10": -0.31, "r²SCAN": -0.2, "rev-vdW-DF2": -0.2, "PBE0-D3(BJ)": -0.18}], "agreement": {"margin": 0.1, "all methods": {"on_each_member's_sign": {"agree": 16, "disagree": 0, "too_close_to_tell": 12}, "on_each_pair's_order": {"agree": 277, "disagree": 0, "too_close_to_tell": 101}}, "r²SCAN against r²SCAN+rVV10": {"on_each_member's_sign": {"agree": 17, "disagree": 0, "too_close_to_tell": 11}, "on_each_pair's_order": {"agree": 304, "disagree": 0, "too_close_to_tell": 74}, "mean_difference": 0.169, "mean_absolute_difference_as_percent_of_the_mean_size": 64.0, "mean_absolute_difference_in_changes_between_members_as_percent_of_their_mean_size": 7.1}, "rev-vdW-DF2 against r²SCAN+rVV10": {"on_each_member's_sign": {"agree": 16, "disagree": 0, "too_close_to_tell": 12}, "on_each_pair's_order": {"agree": 287, "disagree": 0, "too_close_to_tell": 91}, "mean_difference": 0.134, "mean_absolute_difference_as_percent_of_the_mean_size": 51.0, "mean_absolute_difference_in_changes_between_members_as_percent_of_their_mean_size": 16.4}, "PBE0-D3(BJ) against r²SCAN+rVV10": {"on_each_member's_sign": {"agree": 17, "disagree": 0, "too_close_to_tell": 11}, "on_each_pair's_order": {"agree": 297, "disagree": 0, "too_close_to_tell": 81}, "mean_difference": 0.167, "mean_absolute_difference_as_percent_of_the_mean_size": 63.5, "mean_absolute_difference_in_changes_between_members_as_percent_of_their_mean_size": 9.4}}}]}